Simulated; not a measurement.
{"series": "F in place of the X (X is the site's own atom), at the dangling bond that H193 leaves in a stack of amorphous HfO₂ on monolayer MoS₂, and in stacks of the same bonding, by the sheet's metal", "what_changes": "the sheet's metal", "about": "These values are gathered from the members' own records, and the series may have further members that aren't given here. A pair of members is compared in the methods that have both. The methods disagree on it if two put it in opposite orders, each by more than any stated margin, and it's otherwise too close to tell if one is within that margin. Signs are counted likewise. A percentage is null where the mean size is within the margin. Agreement between methods doesn't show that they're right.", "quantities": [{"quantity": "the energy that passivation takes up, in eV, with atoms exchanged with their elements and the Fermi level at mid-gap in the material that each member names", "methods_and_checks": [{"for": ["Mo: a dangling bond on O, backed by two Hf, with monolayer MoS₂"], "about": "Plane-wave PAW DFT, with waves that fade out about a cutoff of 510 eV and end at 561, the one k-point (¼, ¼, ¼) and 0.01 eV of Gaussian smearing. The meta-GGA r²SCAN and the screened hybrid HSE06 each relaxed all the atoms, at a fixed lattice. In this stack r²SCAN has rVV10 and HSE06 has D3(BJ), and the others have no dispersion. In the model that corrects for periodic images, the sheet has its bulk crystal's permittivities over one layer's spacing, and a further 0.6 Å of vacuum, with smoothed edges, parts it from the insulator on each side. That width was fitted to the far atoms' potentials in 58 charged states of such stacks with glasses, and in five with h-BN. The learned potential PET-MAD proposed the forms. Each defect is in its lowest held charge, and a group such as OH is whole unless a note says otherwise. A layer's band edges are calculated apart, in the same functional on a k-mesh, and lined up by the potential at its inner atoms. They are the bulk material's, and lack a thin layer's confinement, though a monolayer's are those of the lone sheet. A crystal's have r²SCAN's shift from spin–orbit coupling, which nothing else has, and a glass's lie in the tails of its bands. Against 10 measured activation energies of H₂'s reaction with dangling bonds and of the H's loss, with zero-point terms, HSE06 was 0.35 eV off on average (16% of their size). That missed our marks, but beat predicting no change between like cases. The others' mean misses were: HISS 0.36 eV (17%), r²SCAN 0.39 eV (18%). At the Si and Ge of a channel, its barriers counted from H₂ in the gas were on average 0.33 eV too low (21%), and its energies to free an H atom 0.48 eV too high (18%). Some of the measured barriers count from H₂ dissolved in the oxide, which could move that first error by 0.1 eV (6%) either way. Those are all in Si, SiGe, SiC or SiO₂, and no other material's, passivant's or step's energy was checked. r²SCAN's anharmonic X–H stretches were on average 2.6% from 12 measured ones, some of them on free surfaces. That failed our check, as it did no better between like cases than predicting no change. Against 10 measured levels of dangling bonds at Si and SiC under SiO₂, HSE06 was 0.58 eV off on average (28% of the gap). That failed our check, as it did no better between like cases than predicting no change. On Si its +1/0 levels were on average 0.31 eV too low (28%), and its 0/−1 levels 0.13 eV too high (12%). On SiC those of a C adatom over a second-layer C, which may not be the measured centre, were 2.01 eV too high (62%). Against 46 measured levels of main-group defects in bulk crystals, placed in the middle of such stacks' channels, HSE06 gave a value for 43, and was 0.13 eV off on average (7% of the gap). That missed our marks, but beat predicting no change between like cases. Against 24 measured levels of transition metals placed likewise, HSE06 was 0.18 eV off on average (13% of the gap). That passed our check. Against 9 measured levels in insulators, which are less surely assigned, HSE06 gave a value for 7, and was 0.54 eV off on average (8% of the insulator's calculated gap), mostly too low. That missed our marks, but beat predicting no change between like cases. Against 36 measured valence offsets at insulators, HSE06 was 0.73 eV off on average (36% of their size), mostly too low. That missed our marks, but beat predicting no change between like cases. HSE06's isotropic hyperfine couplings were a median of 22% from 9 measured ones. That missed our marks, but beat predicting no change between like cases."}, {"for": ["W: a dangling bond on O, backed by two Hf, with monolayer WS₂"], "about": "Plane-wave PAW DFT, with waves that fade out about a cutoff of 510 eV and end at 561, the one k-point (¼, ¼, ¼) and 0.01 eV of Gaussian smearing. The meta-GGA r²SCAN and the screened hybrid HSE06 each relaxed all the atoms, at a fixed lattice. In this stack r²SCAN has rVV10 and HSE06 has D3(BJ), and the others have no dispersion. In the model that corrects for periodic images, the sheet has its bulk crystal's permittivities over one layer's spacing, and a further 0.6 Å of vacuum, with smoothed edges, parts it from the insulator on each side. That width was fitted to the far atoms' potentials in 58 charged states of such stacks with glasses, and in five with h-BN. The learned potential PET-MAD proposed the forms. Each defect is in its lowest held charge, and a group such as OH is whole unless a note says otherwise. A layer's band edges are calculated apart, in the same functional on a k-mesh, and lined up by the potential at its inner atoms. They are the bulk material's, and lack a thin layer's confinement, though a monolayer's are those of the lone sheet. A crystal's have r²SCAN's shift from spin–orbit coupling, which nothing else has, and a glass's lie in the tails of its bands. Against 10 measured activation energies of H₂'s reaction with dangling bonds and of the H's loss, with zero-point terms, HSE06 was 0.35 eV off on average (16% of their size). That missed our marks, but beat predicting no change between like cases. The others' mean misses were: HISS 0.36 eV (17%), r²SCAN 0.39 eV (18%). At the Si and Ge of a channel, its barriers counted from H₂ in the gas were on average 0.33 eV too low (21%), and its energies to free an H atom 0.48 eV too high (18%). Some of the measured barriers count from H₂ dissolved in the oxide, which could move that first error by 0.1 eV (6%) either way. Those are all in Si, SiGe, SiC or SiO₂, and no other material's, passivant's or step's energy was checked. r²SCAN's anharmonic X–H stretches were on average 2.6% from 12 measured ones, some of them on free surfaces. That failed our check, as it did no better between like cases than predicting no change. Against 10 measured levels of dangling bonds at Si and SiC under SiO₂, HSE06 was 0.58 eV off on average (28% of the gap). That failed our check, as it did no better between like cases than predicting no change. On Si its +1/0 levels were on average 0.31 eV too low (28%), and its 0/−1 levels 0.13 eV too high (12%). On SiC those of a C adatom over a second-layer C, which may not be the measured centre, were 2.01 eV too high (62%). Against 46 measured levels of main-group defects in bulk crystals, placed in the middle of such stacks' channels, HSE06 gave a value for 43, and was 0.13 eV off on average (7% of the gap). That missed our marks, but beat predicting no change between like cases. Against 24 measured levels of transition metals placed likewise, HSE06 was 0.18 eV off on average (13% of the gap). That passed our check. Against 9 measured levels in insulators, which are less surely assigned, HSE06 gave a value for 7, and was 0.54 eV off on average (8% of the insulator's calculated gap), mostly too low. That missed our marks, but beat predicting no change between like cases. Against 36 measured valence offsets at insulators, HSE06 was 0.73 eV off on average (36% of their size), mostly too low. That missed our marks, but beat predicting no change between like cases. HSE06's isotropic hyperfine couplings were a median of 22% from 9 measured ones. That missed our marks, but beat predicting no change between like cases."}], "members": [{"member": "Mo: a dangling bond on O, backed by two Hf, with monolayer MoS₂", "note": "At mid-gap HSE06 has the charge −1 when bare, and 0 with the passivant.", "HSE06": -2.47, "HISS": -2.77, "r²SCAN": -2.25}, {"member": "W: a dangling bond on O, backed by two Hf, with monolayer WS₂", "note": "At mid-gap HSE06 has the charge −1 when bare, and 0 with the passivant.", "HSE06": -2.05, "HISS": -2.31, "r²SCAN": -1.9}], "agreement": {"margin": 0.05, "all methods": {"on_each_member's_sign": {"agree": 2, "disagree": 0}, "on_each_pair's_order": {"agree": 1, "disagree": 0}}, "HISS against HSE06": {"on_each_member's_sign": {"agree": 2, "disagree": 0}, "on_each_pair's_order": {"agree": 1, "disagree": 0}, "mean_difference": -0.28, "mean_absolute_difference_as_percent_of_the_mean_size": 12.4, "mean_absolute_difference_in_changes_between_members_as_percent_of_their_mean_size": 9.5}, "r²SCAN against HSE06": {"on_each_member's_sign": {"agree": 2, "disagree": 0}, "on_each_pair's_order": {"agree": 1, "disagree": 0}, "mean_difference": 0.185, "mean_absolute_difference_as_percent_of_the_mean_size": 8.2, "mean_absolute_difference_in_changes_between_members_as_percent_of_their_mean_size": 16.7}}}]}